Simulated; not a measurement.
{"formula": "Sc3Sn7", "space_group": "Cmmm", "property": "Bader charges", "method": {"name": "r²SCAN, with Bader's analysis of the density", "program": "our DFT code", "known_error": "In our tests on over 100 crystals, our DFT code's and VASP's mean charges of an element differed by 0.01 e in the median, and by about 0.3 e at most, in perchlorates, where our DFT code's match a calculation with all the electrons."}, "notes": ["Sites are numbered by element in the order of the structure's list, and are given only where an element's atoms differ by 0.05 e or more.", "A Bader charge is not an oxidation state: in a salt it's usually smaller, and in an alloy it also counts how the atoms share the space.", "Our own script averages the atoms' charges, and gives any maximum of the density on a bond between two like atoms of a non-metal or metalloid to those atoms.", "Electrons between the atoms, as in an electride, count as an atom's unless the density has a maximum there.", "The values leave out spin–orbit coupling.", "The remaining notes are on the crystal's structure and ground state.", "r²SCAN puts grey tin, the reference for Sn, about 0.1 eV per atom too far below white tin, the metal (against the real difference in Mehl et al., arXiv:2010.07168). So a metal's formation energy can be about 0.1 eV too high for each Sn atom, as our fit to measured intermetallics also finds, with a wide scatter. That changes its energy above the hull only where elemental Sn is a competing phase."], "values": {"mean_charges_e": {"Sc": 1.44, "Sn": -0.62}, "charges_of_unlike_sites_e": {"Sn1": -0.57, "Sn2": -0.47, "Sn3": -0.47, "Sn4": -0.93}, "mean_basin_volumes_Å3": {"Sc": 13.2, "Sn": 28.6}}, "structure": {"cell": {"a": 4.317, "b": 25.698, "c": 4.317}, "sites": [["Sc", "2a", 0, 0, 0], ["Sc", "4i", 0, 0.1891, 0], ["Sn", "2c", 0.5, 0, 0.5], ["Sn", "4i", 0, 0.4018, 0], ["Sn", "4j", 0, 0.0986, 0.5], ["Sn", "4j", 0, 0.289, 0.5]], "relaxed_in": "r²SCAN", "starting_structure": "a calculated one from the Open Quantum Materials Database"}, "ground_state": {"method": "r²SCAN", "program": "our DFT code", "energy_above_hull_meV_per_atom": 77, "magnetic_order": "none"}, "notes_on_the_results": {"notes": ["The remaining notes are on the crystal's structure and ground state.", "Another structure of this formula, one from OQMD in space group Cmmm too but with its atoms arranged differently, lies 33 meV per atom below the crystal."]}, "run_times": {"this_property": ["Our DFT code, r²SCAN single point with Bader charges (10 atoms, 480 k-points): 11 s on 16 vCPUs (AMD EPYC)."]}}